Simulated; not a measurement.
{"formula": "CsK2AgI4", "space_group": "Cmcm", "property": "relaxed structure and formation energy", "method": {"name": "r²SCAN+rVV10", "program": "our DFT code"}, "notes": ["A learned potential took the relaxation's first steps, and DFT finished it. No distortion of lower symmetry was looked for, except any that an order of spins or orbitals brings, so the crystal may be unstable against one.", "The values with spin–orbit coupling rest on a further run, with no atom moved. All the others leave it out. In our tests on six compounds, our DFT code and VASP differed by 0.01 eV per atom on average in the coupling's effect on the formation energy.", "The hull is built from a list of measured and predicted phases of these elements, in the same method. Most of those were relaxed by a learned potential and then loosely by DFT, which in a few left the potential's cell as it was.", "In our tests the cohesive energies of 22 transition metals missed by 0.4 eV per atom on average, and a compound carries its elements' errors in proportion.", "A label such as I1 counts that element's sites, in the structure's order.", "The formation energy is relative to bcc Cs, bcc K, fcc Ag and solid I₂.", "Our list of phases has no other structure of this formula, so none was compared.", "r²SCAN+rVV10 puts Cu's and Ag's filled d levels too high, so such a compound's gap is typically 1 to 2 eV too narrow, and can close.", "With spin–orbit coupling a gap in r²SCAN+rVV10 is usually too narrow, so it needn't be nearer the real one than the gap without."], "structure": {"cell": {"a": 4.879, "b": 16.592, "c": 17.07}, "sites": [["Cs", "4c", 0, 0.1105, 0.25], ["K", "8f", 0, 0.3681, 0.0558], ["Ag", "4c", 0, 0.8388, 0.25], ["I", "4a", 0, 0, 0], ["I", "4c", 0, 0.4313, 0.25], ["I", "8f", 0, 0.2682, 0.6203]], "relaxed_in": "r²SCAN+rVV10", "before_relaxation": {"source": "a calculated one from the Alexandria database", "space_group": "Cmcm", "cell": {"a": 4.962, "b": 17.011, "c": 17.632}, "sites": [["Cs", "4c", 0, 0.1105, 0.25], ["K", "8f", 0, 0.3692, 0.0544], ["Ag", "4c", 0, 0.8361, 0.25], ["I", "4a", 0, 0, 0], ["I", "4c", 0, 0.4274, 0.25], ["I", "8f", 0, 0.2675, 0.6219]]}}, "values": {"formation_energy_eV_per_atom": -1.353, "energy_above_hull_meV_per_atom": 15, "cohesive_energy_eV_per_atom": 2.8, "band_gap_eV": 3.37, "gap_is_direct": true, "least_direct_gap_eV": 3.37, "density_g_per_cm3": 3.97, "volume_Å3_per_atom": 43.18, "magnetic_order": "none", "formation_energy_with_spin_orbit_eV_per_atom": -1.339, "band_gap_with_spin_orbit_eV": 3.14, "least_direct_gap_with_spin_orbit_eV": 3.14, "dimensions_of_bonding": 3, "is_polar": false, "nearest_neighbours_Å": {"Ag–I": 2.84, "K–I": 3.41, "Cs–I": 3.85}, "neighbours": {"Cs": "8 I (2 at 3.85, 4 at 3.86 and 2 at 4.64 Å) and 3 Ag (2 at 4.50 and 1 at 4.51 Å) [1 more I at 5.32 Å]", "K": "6 I at 3.41 to 3.50 Å [KI₆ octahedron, angles 84 to 94°]", "Ag": "4 I (2 at 2.84 and 2 at 2.88 Å) [AgI₄ tetrahedron, angles 103 to 116°]", "I1": "4 K at 3.41 Å and 2 Cs at 4.64 Å", "I2": "2 Ag at 2.88 Å (116° apart), 2 K at 3.48 Å and 2 Cs at 3.85 Å", "I3": "1 Ag at 2.84 Å, 3 K (1 at 3.43 and 2 at 3.50 Å) and 2 Cs at 3.86 Å"}, "lowest_mixture_of_other_formulas": [{"formula": "KI", "space_group": "Fm-3m", "share_of_atoms": 0.5, "formation_energy_eV_per_atom": -1.693, "structure_is_from": "the Materials Project"}, {"formula": "CsAg2I3", "space_group": "Pnma", "share_of_atoms": 0.25, "formation_energy_eV_per_atom": -0.788, "structure_is_from": "the Materials Project"}, {"formula": "Cs2AgI3", "space_group": "Pnma", "share_of_atoms": 0.25, "formation_energy_eV_per_atom": -1.296, "structure_is_from": "the Materials Project"}], "energy_above_that_mixture_meV_per_atom": 15}, "notes_on_the_results": {"notes": ["Through its 4 I, Ag shares corners with 2 Ag (Ag–I–Ag 116°). That count leaves out Cs and K.", "No moments survive from a start with parallel spins.", "The band gap is direct, at Γ."], "on_the_method": {"known_error": "On compounds with a large volume per atom in our tests, it missed measured formation enthalpies by 0.06 eV per atom and volumes by 1.7% on average. Its competing phases and elements may have used any of our builds. Put on one zero, their energies agreed within 0.13 meV per atom in nine of ten, but about one magnetic run in fifty ended in another state."}}, "run_times": {"relaxation_and_ground_state": ["The learned potential PET-MAD, first guess at the structure, which DFT may not use (16 atoms): 11 s on 4 vCPUs (Intel Xeon).", "Our DFT code, r²SCAN+rVV10 single point, 2 runs (16 atoms, 12 k-points): 14 s and 27 s (spin-polarised) on 4 vCPUs (Intel Xeon).", "Our DFT code, r²SCAN+rVV10 relaxation, 2 runs (16 atoms): 12 s (80 k-points, 2 steps) and 20 s (12 k-points, 6 steps) on 16 vCPUs (Intel Xeon).", "Our DFT code, r²SCAN+rVV10 single point with band energies (16 atoms, 12 k-points, bands at 31 k-points): 17 s on 16 vCPUs (Intel Xeon).", "Our DFT code, r²SCAN+rVV10 single point with band energies (16 atoms, 12 k-points, bands at 4 k-points): 25 s on 4 vCPUs (Intel Xeon).", "Our DFT code, r²SCAN+rVV10+SOC single point with band energies, 2 runs (16 atoms, 12 k-points): 18 s (bands at 9 k-points) and 34 s (with a search for the band edges over many further k-points) on 16 vCPUs.", "Together these used 32 vCPU-minutes."]}}